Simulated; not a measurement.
{"step": "SiH3SiH2SiH2* → SiH2SiH2* + SiH3*", "face": "NiSi₂(111)", "about": "Part of a network of reactions for the thermal atomic layer deposition of NiSi2 on itself. The slab was cut from the crystal at rev-vdW-DF2's lattice (a = 5.437 Å), and is 10.9 Å thick, with its lowest 50% of atoms held and Si outermost. In rev-vdW-DF2 it had the lowest surface energy of 18 endings of 9 low-index faces that aren't polar, each in its smallest cell, at chemical potentials midway between those of the film's equilibria with its two neighbouring solids. In rev-vdW-DF2's tests of this slab with Cl, CO and an adatom, a finer k-mesh than the energies' moved an energy of adsorption by up to 0.02 eV (2.5%), a wider cell (where the site was the same) by 0.009 eV (1.1%), and more held layers by 0.01 eV (1.2%), where the percentages are of those energies' mean size.", "method": "Plane-wave PAW DFT in our DFT code. rev-vdW-DF2 made the structures and vibrations, from starts that learned potentials proposed, and r²SCAN+rVV10, optB88-vdW and RPBE are single points on those structures. optB88-vdW is close kin to rev-vdW-DF2, so their agreement shows little, and RPBE has no dispersion, so it binds large fragments too weakly. A star marks what is adsorbed. Each fragment is alone in its cell on a clean face, where a film that grows is crowded and rough. Energies are electronic, with no zero-point energy unless they say so. The slab is Ni36Si72, with its lowest 54 atoms held, in a cell of 1.15 nm² by 27.5 Å, with a dipole correction. Its k-mesh is 2×2 shifted for structures and 3×3 shifted for energies, which are extrapolated from a Gaussian smearing of 0.2 eV. Each energy had a search for lower electronic states. rev-vdW-DF2's also tested for a magnet, and the other methods have spin only where it found one. Wavenumbers are with the slab held still, so by the reduced mass the stretch of a bond to one of its atoms is too low, by up to about half where that atom is much the lighter. Reactants and products are each at their lowest found, and apart, from runs that aren't among those timed here. Atoms count as bonded within 1.22 times the sum of their covalent radii plus 0.1 Å, and hollows of different stacking aren't told apart.", "search": "The learned potential PET-MAD began 36 scans and 80 guesses with the bonds half made, and refined the lowest, which it also tried at 24 other places. Another learned potential climbed from 32 copies of the lowest tops. DFT tried 1 of the lowest paths, and a lower one may exist. Moves between sites and conformers are taken to be faster than the step. One calculator jumped between all these structures, which is the likely cause of any warning on its trajectory's energy.", "known_errors": ["Against 15 barriers of small molecules on Ru, Rh, Ir and NiAl, derived from measurements (three are those of functionals that match molecular beams, one of them RPBE), the mean absolute error was 0.41 eV (46% of the mean size) in rev-vdW-DF2, 0.50 (55%) in r²SCAN+rVV10, 0.35 (39%) in optB88-vdW and 0.16 (18%) in RPBE. On average rev-vdW-DF2 put the 7 from the gas 0.56 eV (77%) too low, the 5 splittings on the surface 0.29 eV (31%) too low and the 3 recombinations 0.28 eV (22%) too high. In rev-vdW-DF2, 29 differences between them of over 0.2 eV (0.87 on average) were 58% off, and 86% had the right sign. So rev-vdW-DF2 missed our pass mark (0.2 eV and 25%, with differences under 50% off and 85% right in sign). RPBE met it. Trends between faces are barely tested. No measured case had a halogen, a precursor or a large ligand, or was on Mo or a silicide.", "A random 162 steps were searched again on PET-MAD alone, about three times as hard and from another seed. In rev-vdW-DF2 its top was over 0.1 eV lower (about 14% of a typical barrier) in 24, and that much higher in 11. Only 10 of the lower ones were converged saddles that lead to the products, and those were at most 0.5 eV lower.", "As a test of the program alone, VASP made r²SCAN+rVV10 single points on the same structures for 1099 steps of smaller fragments without spin. Its barriers differed from our DFT code's by a mean 0.004 eV (0.6% of their mean size), and by at most 0.03."], "outcome": "The top is a saddle that was converged on DFT's forces, with a negative curvature along its mode. DFT relaxations from its two sides gave the structures before and after it. Those could stop at 0.05 eV/Å, so either may be a shelf and no true minimum.", "top_above_the_reactants_eV": {"rev-vdW-DF2": 0.83, "r²SCAN+rVV10": 0.86, "optB88-vdW": 0.94, "RPBE": 1.03, "range": "0.20 eV, 22% of their mean size (0.11 eV without RPBE)"}, "reaction_energy_eV": {"rev-vdW-DF2": -0.86, "r²SCAN+rVV10": -1.06, "optB88-vdW": -0.83, "RPBE": -0.76, "range": "0.30 eV, 34% of their mean size (0.23 eV without RPBE)", "signs": "agree"}, "rates": {"about": "By transition-state theory, at kT/h over the highest in free energy of the top and the two sides, with no tunnelling, diffusion or count of equivalent paths. Where two fragments meet, a constant is per site, and is to be multiplied by both coverages. The adsorbate's atoms vibrate harmonically on a rigid slab, with imaginary modes and those under 50 cm⁻¹ raised to that, which understates the entropy of what is loosely bound.", "°C": [200, 300, 400], "forward": {"rev-vdW-DF2_zero_point_change_to_the_top_eV": -0.04, "rev-vdW-DF2_prefactor_over_the_top_at_300_°C_per_s": "9.5e+11", "log10_rate_constant_per_s": {"rev-vdW-DF2": [3.5, 5.0, 6.1], "r²SCAN+rVV10": [3.3, 4.8, 5.9], "optB88-vdW": [2.4, 4.1, 5.3], "RPBE": [1.4, 3.2, 4.6], "range": [2.1, 1.8, 1.5], "range_without_RPBE": [1.1, 0.9, 0.8]}}, "backward": {"rev-vdW-DF2_zero_point_change_to_the_top_eV": -0.03, "rev-vdW-DF2_prefactor_over_the_top_at_300_°C_per_s": "1.7e+12", "log10_rate_constant_per_s": {"rev-vdW-DF2": [-5.5, -2.4, -0.2], "r²SCAN+rVV10": [-7.8, -4.3, -1.8], "optB88-vdW": [-6.3, -3.0, -0.7], "RPBE": [-6.5, -3.2, -0.9], "range": [2.3, 1.9, 1.6], "range_without_RPBE": [2.3, 1.9, 1.6]}}}, "in_rev-vdW-DF2": {"apart": {"SiH3SiH2SiH2*": "Si to 1 Si", "SiH2SiH2*": "Si to 1 Si (×2)", "SiH3*": "Si to 1 Si"}, "along_the_path": {"before": {"eV_against_the_top_on_the_structures_mesh": -0.73, "parting_Si4–Si7_Å": 2.36, "bonded": "Si to 1 Si"}, "top": {"eV_against_the_top_on_the_structures_mesh": 0.0, "parting_Si4–Si7_Å": 2.6, "bonded": "Si to 1 Si (×3)"}, "after": {"eV_against_the_top_on_the_structures_mesh": -0.66, "parting_Si4–Si7_Å": 3.5, "bonded": "Si to 1 Si (×2); Si to 1 Ni and 1 Si"}}, "at_the_top": {"bonds_to_the_slab_Å": {"Si1–Si(s)": [2.33], "Si4–Si(s)": [2.72], "Si7–Si(s)": [2.57]}, "own_bonds_Å": {"Si1–H2": 1.5, "Si1–H3": 1.5, "Si1–Si4": 2.36, "Si4–H5": 1.51, "Si4–H6": 1.5, "Si4–Si7": 2.6, "Si7–H8": 1.51, "Si7–H9": 1.5, "Si7–H10": 1.5}, "bader_charge_e": 0.1, "bader_charges_e": {"Si1": 1.39, "Si4": 1.19, "Si7": 1.92}, "work_function_eV": {"clean": 4.74, "with_it": 4.55}, "largest_move_of_a_slab_atom_Å": 0.12, "wavenumbers_cm-1": "158i 50 68 76 95 117 237 294 313 349 376 410 445 482 531 584 640 645 807 847 862 872 886 1969 2022 2085 2107 2112 2118 2142", "structure_Å": "Si1 0.00 0.00 2.25; H2 -0.62 1.30 2.69; H3 -0.48 -1.10 3.16; Si4 2.32 0.35 2.51; H5 2.63 -0.09 3.93; H6 2.75 1.78 2.42; Si7 4.48 -1.09 2.33; H8 5.64 -1.62 1.53; H9 3.85 -2.24 3.05; H10 5.06 -0.08 3.27; Si(s) -0.40 -0.30 -0.03; Si(s) 3.43 -0.31 0.12"}}, "run_times": ["a search for a fragment's poses with the learned potential PET-MAD (118 atoms): 439 s on 16 vCPUs (AMD EPYC).", "a search for a step's saddles with the learned potential PET-MAD (118 atoms): 6,876 s on 16 vCPUs (Intel Xeon).", "rev-vdW-DF2 search for a saddle and its ends in our DFT code, with the learned potential PET-MAD choosing the steps, 3 runs (118 atoms): 338 to 478 s each on 16 vCPUs (AMD EPYC).", "rev-vdW-DF2 relaxation of a slab in our DFT code (108 atoms): 33 s on 16 vCPUs (AMD EPYC).", "rev-vdW-DF2 single point on a slab in our DFT code, with a search for lower electronic states, 3 runs (108 to 118 atoms): 26 to 305 s each on 16 vCPUs (AMD EPYC).", "r²SCAN+rVV10 single point on a slab in our DFT code, with a search for lower electronic states, 2 runs (108 to 118 atoms): 128 to 554 s each on 16 vCPUs (AMD EPYC, Intel Xeon).", "optB88-vdW single point on a slab in our DFT code, with a search for lower electronic states, 2 runs (108 to 118 atoms): 47 to 71 s each on 16 vCPUs (AMD EPYC).", "RPBE single point on a slab in our DFT code, with a search for lower electronic states, 2 runs (108 to 118 atoms): 35 to 45 s each on 16 vCPUs (AMD EPYC).", "searches for saddles and their ends with a learned potential, and not DFT (118 atoms): 19 s on one shared H100.", "rev-vdW-DF2 force constants of an adsorbate by finite differences in our DFT code, 2 runs (118 atoms): 431 to 464 s each on 16 vCPUs (AMD EPYC)."]}